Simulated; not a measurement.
{"formula": "RbNiPuS3", "space_group": "Cmcm", "property": "effective masses", "method": {"name": "r²SCAN without spin–orbit coupling or phonons, as the bare bands' conductivity masses, averaged over each edge's carriers at 300 K", "program": "The DFT code and BoltzTraP2 26.3.1", "known_error": "Our tests don't cover masses that fail their checks, or that are from a gap under 0.1 eV."}, "notes": ["Carrier masses, by BoltzTraP2 on the DFT code's bands in r²SCAN without spin–orbit coupling, whose gap is 0.09 eV. They are averaged over the carriers in all of a band edge's valleys at 300 K, with one relaxation time. Below, k is in the reciprocal axes of the conventional cell. The figures in these notes are only a guide, and aren't given as values.", "Values are capped at 50 mₑ. A heavier mass is only rough, and the interpolation's noise can make it far too light.", "In reality an actinide's 5f bands are much changed by spin–orbit coupling and by correlation, which are left out, so the figures for any edge that is made of them are only a rough guide.", "The remaining notes are on the crystal's structure and ground state.", "A partly filled 5f shell has several states in r²SCAN, and a calculation can end in one that is up to 0.1 eV per atom above the lowest, with another gap and another ranking of the magnetic orders.", "r²SCAN puts the filled 5f levels of plutonium too high and the empty ones too low, so the real gap may be much wider than r²SCAN's.", "r²SCAN can choose the wrong magnetic order, or give one to a crystal that really has none."], "caution": "Some of these results are doubtful; see the notes after them.", "structure": {"cell": {"a": 3.986, "b": 14.41, "c": 10.369}, "sites": [["Rb", "4c", 0, 0.2609, 0.25], ["Ni", "4c", 0, 0.5347, 0.25], ["Pu", "4a", 0, 0, 0], ["S", "4c", 0, 0.9512, 0.25], ["S", "8f", 0, 0.3812, 0.5658]], "relaxed_in": "r²SCAN", "starting_structure": "a calculated one from the Open Quantum Materials Database"}, "values": {"electron_mass_mₑ": null, "hole_mass_mₑ": null}, "ground_state": {"method": "r²SCAN", "program": "dft", "energy_above_hull_meV_per_atom": 0, "magnetic_order": "ferrimagnetic", "kind_of_order_is_decided_in_this_method": false}, "notes_on_the_results": {"notes": ["Electrons, whose edge lies at the zone-boundary point k = (0.5, 0.5, 0): 2.27 mₑ along a, 3.50 along c and 210 along b, with a harmonic mean of 4.10. Their density-of-states mass, that of one band with both spins which would hold as many carriers as all their valleys do, is 4.54 mₑ. At the edge's own wavevector, the next band of its spin lies 0.12 eV higher. Among the states within 0.1 eV of the edge, that vertical distance falls to zero. The other spin's edge lies about 1.36 eV higher.", "Holes, whose edge lies at the zone-boundary point k = (0, 1, 0): 1.83 mₑ along a, 2.15 along c and 100 along b, with a harmonic mean of 2.94. Their density-of-states mass, that of one band with both spins which would hold as many carriers as all their valleys do, is 5.11 mₑ. At the edge's own wavevector, the next band of its spin lies 0.01 eV lower. Among the states within 0.1 eV of the edge, that vertical distance falls to zero. The other spin's edge lies about 0.48 eV lower.", "With a gap under 0.1 eV the masses are unsure, since a slight error in the levels could close it, or change a light mass greatly.", "The remaining notes are on the crystal's structure and ground state.", "The ground state's moments on plutonium are the spins alone, without the orbital moments that spin–orbit coupling brings. The real moments on plutonium, and their order, may be quite different, or they may vanish.", "The magnetic order is undecided, since the lowest states are too close to rank with confidence."]}, "run_times": {"this_property": ["r²SCAN single point with band energies, 7 runs (12 atoms, 320 k-points, spin-polarised): from 65 s (bands at 2 k-points) to 3.0 min (bands at 265 k-points) on 16 vCPUs (Intel Xeon), summing to 14 min.", "BoltzTraP2, band interpolation and Boltzmann transport (12 atoms, 12 bands, 646 irreducible k-points): 20 s on 4 vCPUs (AMD EPYC).", "Together these used 3.7 vCPU-hours."]}}